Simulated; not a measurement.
{"formula": "BaSr2LaPt", "space_group": "P4/mmm", "property": "optical response and colour of a metal", "method": {"name": "r²SCAN", "program": "dft", "known_error": "In our tests on 21 metals, its reflectance near 633 nm missed the measured one by 4 percentage points in the median, but by 19 to 28 in copper, TiN and AuAl₂, and in an earlier test by 38 in VN."}, "notes": ["The spectrum is that of independent particles, without local fields or spin–orbit coupling. The free electrons' damping isn't calculated, but taken as 0.1 eV. The transitions between bands are smeared by 0.1 eV, and their lifetimes, which would smooth peaks and dips, are left out.", "A reflectance is a flat surface's at normal incidence, and the colour is that of its mirror reflection in daylight. They and ε are means over polarisations. The film is free-standing and has that mean ε, and the sunlight is AM1.5G. The sphere is far smaller than the wavelength, and a value for a range is a mean over photon energy. The dip is the lowest clear local minimum from 390 to 750 nm, and its place is only rough.", "r²SCAN misplaces the f levels of La, so the transitions from or to them are unreliable.", "The lowest plasmon is taken as the first energy at which ε₁ rises through zero with an ε₂ under 2, or under 5 if that zero is sharp. The strongest peak of energy loss can lie far higher. Over 8 eV ε₁ often grazes zero, so the plasmon can be many eV wide, and another zero could have counted. Its energy hasn't been tested against measurement."], "values": {"unscreened_plasma_energy_of_free_electrons_eV": 2.29, "least_unscreened_plasma_energy_over_polarisations_eV": 2.19, "polarisation_of_plasmon_and_onset": "along c", "lowest_plasmon_eV": 8.14, "interband_onset_eV": null, "reflectance_percent": {"450 nm": 44, "550 nm": 53, "633 nm": 51, "650 nm": 52}, "permittivity_at_633_nm": {"ε1": -2.8, "ε2": 11}, "dip_in_reflectance": {"wavelength_nm": 460, "reflectance_percent": 44}, "interband_ε2": {"0.5 eV": 41, "0.75 eV": 28, "1 eV": 23, "1.25 eV": 19, "1.5 eV": 15, "2 eV": 11, "3 eV": 5.6, "5 eV": 2.8}, "plasmonic_quality_−ε1/ε2_at_633_nm": 0.25, "colour_CIELAB": {"L*": 77, "a*": -3, "b*": 6, "C*": 7}, "sunlight_absorbed_by_an_opaque_piece_percent": 46, "daylight_through_a_10_nm_film_percent": 41, "width_of_hyperbolic_range_eV": 0.0, "absorption_of_a_small_sphere_in_water_um2_per_um3": {"400 to 700 nm": 37, "700 to 1350 nm": 8.4}, "mean_interband_ε2_from_800_to_2500_nm": 24}, "structure": {"cell": {"a": 6.216, "c": 5.665}, "sites": [["Ba", "1a", 0, 0, 0], ["Sr", "2e", 0, 0.5, 0.5], ["La", "1c", 0.5, 0.5, 0], ["Pt", "1d", 0.5, 0.5, 0.5]], "relaxed_in": "r²SCAN", "starting_structure": "a calculated one from the Alexandria database"}, "ground_state": {"method": "r²SCAN", "program": "dft", "energy_above_hull_meV_per_atom": 72, "magnetic_order": "none"}, "notes_on_the_results": {"notes": ["The free electrons' plasma energy is 2.29 eV (2.2 across c and 2.5 along c). The plasmon is given for light polarised along c, where the crystal conducts best. That polarisation's ε₁ first rises through zero at 0.58 eV, but with an ε₂ of 27 that is too damped to count as a plasmon. The lowest zero that is sharp, or has little loss, is the plasmon at 8.14 eV. By axis, the lowest plasmons are: 4.36 eV across c and none under 8 eV (a zero at 0.58 eV is too damped) along c.", "Up to 8 eV, the mean ε₂ of the transitions between bands has a local peak of 6.6 at 3.7 eV. For light polarised along c, the ε₂ of the transitions between bands is already over 1 at 0.3 eV, the lowest energy that is looked at, so no onset is given. A clear window, in which it stays under 1 just above the plasmon, is looked for only where the plasmon lies under 5 eV.", "At 633 nm, by axis, ε is −4.7 + 10i across c and 1.1 + 13i along c. Depending on the polarisation, it reflects 54% across c and 45% along c, a contrast of 9 points.", "Between 0.5 and 5 eV, a small sphere of it in water absorbs with its most prominent peak at 3.12 eV, where its cross-section for each volume is 79 μm² per μm³ and ε is −2.5 + 3.0i for the polarisation that absorbs most. The sphere's plasmon needs ε₁ near −3.5 and a small ε₂.", "From 5.03 eV to 5.98 eV, ε₁ is negative for one polarisation and positive for another, and that is the widest of several such stretches. But to count as hyperbolic it has to be larger in size than ε₂ in both, and no such range is 0.05 eV wide. Within that stretch it comes nearest at 5.56 eV, where ε is 0.62 + 2.4i across c and −2.6 + 2.6i along c."]}, "run_times": {"this_property": ["r²SCAN single point with independent-particle optics (5 atoms, 250 k-points, 121 bands, k·p interpolation between the k-points): 53 s on 4 vCPUs (AMD EPYC)."]}}